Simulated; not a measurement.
{"formula": "HfWMn", "space_group": "Imma", "property": "relaxed structure and formation energy", "method": {"name": "r²SCAN", "program": "dft", "known_error": "On magnetic metals in our tests, it missed measured formation enthalpies by 0.08 eV per atom and volumes by 2% on average. Its competing phases and elements may have used any of our builds. Put on one zero, their energies agreed within 0.13 meV per atom in nine of ten, but about one magnetic run in fifty ended in another state."}, "notes": ["A learned potential took the relaxation's first steps, and DFT finished it. No distortion of lower symmetry was looked for, except any that an order of spins or orbitals brings, so the crystal may be unstable against one.", "The values with spin–orbit coupling rest on a further run, with no atom moved and the spins started along c. All the others leave it out.", "The hull is built from a list of measured and predicted phases of these elements, in the same method. Most of those were relaxed by a learned potential and then loosely by DFT, which in a few left the potential's cell as it was.", "In our tests the cohesive energies of 22 transition metals missed by 0.4 eV per atom on average, and a compound carries its elements' errors in proportion.", "The states at the Fermi level are averaged over about 0.1 eV.", "The formation energy is relative to hcp Hf, bcc W and antiferromagnetic δ-Mn (lower in r²SCAN than its usual form).", "Our list of phases has no other structure of this formula, so none was compared.", "r²SCAN can give a metal moments that are too large, or that the real one lacks, and can choose the wrong order."], "values": {"formation_energy_eV_per_atom": -0.115, "energy_above_hull_meV_per_atom": 64, "cohesive_energy_eV_per_atom": 5.97, "band_gap_eV": 0.0, "states_at_fermi_level_per_eV_per_atom": 0.45, "unenhanced_sommerfeld_coefficient_mJ_per_K2_per_mol_of_atoms": 1.07, "density_g_per_cm3": 14.02, "volume_Å3_per_atom": 16.47, "magnetic_order": "antiferromagnetic", "kind_of_order_is_decided_in_this_method": true, "net_moment_μB_per_formula_unit": 0.0, "formation_energy_with_spin_orbit_eV_per_atom": -0.112, "band_gap_with_spin_orbit_eV": 0.0, "states_at_fermi_level_with_spin_orbit_per_eV_per_atom": 0.49, "dimensions_of_bonding": 3, "is_polar": false, "nearest_neighbours_Å": {"W–Mn": 2.59, "W–W": 2.59, "Hf–Mn": 3.03}, "neighbours": {"Hf": "6 Mn (2 at 3.03 and 4 at 3.04 Å), 6 W (2 at 3.04 and 4 at 3.05 Å) and 4 Hf (2 at 3.16 and 2 at 3.20 Å)", "W": "2 W at 2.59 Å, 4 Mn at 2.59 Å and 6 Hf (2 at 3.04 and 4 at 3.05 Å) [icosahedron]", "Mn": "4 W at 2.59 Å, 2 Mn at 2.61 Å and 6 Hf (2 at 3.03 and 4 at 3.04 Å) [icosahedron]"}, "lowest_mixture_of_other_formulas": [{"formula": "HfMn2", "space_group": "P6_3/mmc", "share_of_atoms": 0.5, "formation_energy_eV_per_atom": -0.192, "structure_is_from": "the Materials Project"}, {"formula": "HfW2", "space_group": "Fd-3m", "share_of_atoms": 0.5, "formation_energy_eV_per_atom": -0.166, "structure_is_from": "the Materials Project"}], "energy_above_that_mixture_meV_per_atom": 64}, "structure": {"cell": {"a": 5.226, "b": 5.178, "c": 7.305}, "sites": [["Hf", "4e", 0, 0.25, 0.624], ["W", "4a", 0, 0, 0], ["Mn", "4c", 0.25, 0.25, 0.25]], "relaxed_in": "r²SCAN", "before_relaxation": {"source": "a calculated one from the Alexandria database", "space_group": "Imma", "cell": {"a": 5.233, "b": 5.251, "c": 7.153}, "sites": [["Hf", "4e", 0, 0.25, 0.6217], ["W", "4a", 0, 0, 0], ["Mn", "4c", 0.25, 0.25, 0.25]]}}, "run_times": {"relaxation_and_ground_state": ["The learned potential PET-OMat, first guess at the structure, which DFT may not use (6 atoms): 9 s on 4 vCPUs (AMD EPYC).", "r²SCAN single point, 11 runs: from 10 s (6 atoms, 7×7×7 k-mesh, light settings) to 40 s (12 atoms, 192 k-points, spin-polarised, light settings) on 4 vCPUs (AMD EPYC), summing to 4.2 min.", "r²SCAN single point, 8 runs (spin-polarised): from 14 s (12 atoms, 192 k-points, light settings) to 41 s (12 atoms, 480 k-points) on 16 vCPUs (AMD EPYC), summing to 3.1 min.", "r²SCAN relaxation, 3 runs (spin-polarised): from 14 s (6 atoms, 432 k-points, 6 steps) to 26 s (12 atoms, 200 k-points, 5 steps) on 16 vCPUs (AMD EPYC), summing to 60 s.", "r²SCAN single point, 3 runs (6 atoms, spin-polarised, light settings): from 32 s (7×7×7 k-mesh) to 38 s (384 k-points) on 4 vCPUs (AMD EPYC), summing to 1.8 min.", "r²SCAN single point with band energies (12 atoms, 480 k-points, bands at 215 k-points, spin-polarised): 56 s on 16 vCPUs (AMD EPYC).", "r²SCAN single point with density of states (12 atoms, 96 k-points, 768-point k-mesh for the density of states, spin-polarised): 26 s on 16 vCPUs (AMD EPYC).", "r²SCAN+SOC single point with density of states (12 atoms, 96 k-points, 768-point k-mesh for the density of states): 78 s on 16 vCPUs (AMD EPYC).", "Together these used 2.2 vCPU-hours."]}}